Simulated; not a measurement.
{"formula": "Fe5B6", "space_group": "Cmmm", "property": "surface energy and work function", "of": {"face": "(1 3 1)", "termination": "B, with Fe2B2 at 0.19 Å beneath it as cut"}, "method": {"name": "r²SCAN on a slab", "program": "dft", "known_error": "In our r²SCAN tests on four faces of Fe and Ni, work functions were 0.25 to 1.0 eV too low, and Fe's mean surface energy matched measurement; other magnets' are untested."}, "notes": ["The slab was started in the crystal's magnetic order, and no other was tried at the face.", "The surface stress is rough: in our test on one face of a metal, it went from 0.8 to 1.9 N/m with the mesh and the thickness.", "The moments are sizes, for each element's outermost atoms, however deep those lie. Each is within a sphere whose radius is about 0.4 of its atom's shortest bond, so a change in that bond at the face changes the value by that alone.", "The slab is bare and stoichiometric. A learned potential (PET-OMat) chose its cut and starting positions, from which r²SCAN relaxed it. A reconstruction may have been missed, and no other thickness was tried.", "The remaining notes are on the crystal's structure and ground state.", "r²SCAN puts the magnetic metals Cr, Fe and Co too low in energy beside many of their compounds, so one that has been made can seem unstable, most of all where that element is among its competing phases.", "r²SCAN can give a metal moments that are too large, or that the real one lacks, and can choose the wrong order."], "structure": {"cell": {"a": 2.931, "b": 20.336, "c": 2.904}, "sites": [["Fe", "2a", 0, 0, 0], ["Fe", "4i", 0, 0.3828, 0], ["Fe", "4j", 0, 0.1964, 0.5], ["B", "4i", 0, 0.275, 0], ["B", "4j", 0, 0.0898, 0.5], ["B", "4j", 0, 0.4579, 0.5]], "relaxed_in": "r²SCAN", "starting_structure": "a calculated one from the Alexandria database", "slab": {"atoms": 66, "thickness_A": 11.8, "surface_cell": {"a": 4.13, "b": 10.68, "gamma": 84.6}}}, "values": {"surface_energy_J_per_m2": 1.81, "work_function_eV": 4.98, "tensile_surface_stress_averaged_over_directions_N_per_m": 3.8, "outer_atoms_move_out_from_slab_middle_A": {"B": 0.0}, "moment_within_spheres_of_topmost_atoms_μB": {"Fe": 2.35}, "their_moment_within_spheres_in_the_crystal_μB": {"Fe": 1.9}}, "ground_state": {"method": "r²SCAN", "program": "dft", "energy_above_hull_meV_per_atom": 54, "magnetic_order": "ferromagnetic"}, "notes_on_the_results": {"notes": ["The cut breaks 41.0 Fe–B (2.11 to 2.33 Å), 38.8 Fe–Fe (2.62 to 2.93 Å) and 6.8 B–B (1.76 to 1.78 Å) bonds per nm², for the two new faces together."]}, "run_times": {"this_property": ["The learned potential PET-OMat, first guess at the structure, which DFT may not use (11 atoms): 16 s on 4 vCPUs (AMD EPYC).", "The learned potential PET-OMat, screening and relaxations of candidate slabs, 4 runs: from 49 s (at most 157 atoms, 1 face) to 3.2 min (at most 96 atoms, 14 faces) on 16 vCPUs, summing to 6.2 min.", "r²SCAN relaxation in a fixed cell (66 atoms, 36 k-points, spin-polarised, cell with vacuum, 6 steps): 3.0 min on 16 vCPUs (Intel Xeon).", "r²SCAN single point (66 atoms, 84 k-points, spin-polarised, cell with vacuum): 8 s on one H100 GPU.", "r²SCAN single point (11 atoms, 2,772 k-points, spin-polarised): 58 s on 16 vCPUs (AMD EPYC).", "r²SCAN relaxation in a fixed cell, 4 runs (spin-polarised, cell with vacuum): from 84 s (44 atoms, 91 k-points, 7 steps) to 5.1 min (88 atoms, 28 k-points, 6 steps) on 16 vCPUs (AMD EPYC), summing to 9.7 min.", "r²SCAN single point, 8 runs (spin-polarised): from 35 s (11 atoms, 2,622 k-points) to 4.8 min (88 atoms, 60 k-points, cell with vacuum) on 16 vCPUs (AMD EPYC), summing to 14 min.", "Together these used 9.0 vCPU-hours and 8 s of an H100.", "These runs were for 5 cuts of its faces together."]}}